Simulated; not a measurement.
{"formula": "Sc6Ru5Au", "space_group": "Immm", "property": "Mössbauer parameters", "of": {"nucleus": "197Au"}, "method": {"name": "r²SCAN", "program": "dft", "known_error": "Those of linear gold(I) were 11 to 38% too small, and those of square-planar gold(III) up to 1.9 mm/s off, most of all where the measured one is near zero."}, "notes": ["Spin–orbit coupling is left out, which can move the gradients at and beside Au. In our tests it moved some heavy elements' by next to nothing, and Bi's in Bi₂Se₃ by over half.", "The line was fitted to shifts from −1.47 to +2.45 mm/s, so one outside that range may be further off."], "structure": {"cell": {"a": 4.556, "b": 6.456, "c": 13.604}, "sites": [["Sc", "4g", 0, 0.2372, 0], ["Sc", "8l", 0, 0.2566, 0.3287], ["Ru", "2b", 0, 0.5, 0.5], ["Ru", "4i", 0, 0, 0.167], ["Ru", "4j", 0.5, 0, 0.3356], ["Au", "2c", 0.5, 0.5, 0]], "relaxed_in": "r²SCAN", "starting_structure": "a calculated one from the Alexandria database"}, "values": {"sites": {"Au": {"isomer_shift_mm_per_s": null, "quadrupole_splitting_mm_per_s": 0.55, "Vzz_1e21_V_per_m2": 5.14, "asymmetry": 0.25, "Vzz_axis": "along b"}}}, "ground_state": {"method": "r²SCAN", "program": "dft", "energy_above_hull_meV_per_atom": 0, "magnetic_order": "none"}, "notes_on_the_results": {"notes": ["The parameters are for atoms at rest. Velocities are for the γ ray of 77.3 keV. The splitting has the sign of eQVzz, for the ground level's tabulated quadrupole moment Q of +547 mb (Stone, IAEA, INDC(NDS)-0833, 2021).", "At Au the isomer shift comes out as +5.54 mm/s.", "At Au, a coarser mesh of k-points changes the quadrupole splitting by 0.05 mm/s.", "By Löwdin's projections in the DFT code, Au's d orbitals hold 9.54 electrons, and dxy + dx²−y² − (dxz + dyz)/2 − dz² is 0.00, with z along the axis of Vzz. These counts move charge from anions to cations, so they compare only between sites with like neighbours, and to about 0.03 electron. A positive imbalance makes Vzz more positive, but uneven p orbitals, which aren't counted, often outweigh it.", "The isomer shift is against a source in Pt, from the density at the nucleus by a straight line that is fitted to the measured shifts of 12 sites. It misses those by nearly a fifth of their range, so the shift isn't given as a value."]}, "run_times": {"this_property": ["r²SCAN single point with electric field gradients (12 atoms, 960 k-points): 86 s on 4 vCPUs (Intel Xeon).", "r²SCAN single point with electric field gradients on a coarser k-mesh as a check (12 atoms, 480 k-points): 76 s on 4 vCPUs (Intel Xeon).", "r²SCAN single point (12 atoms, 480 k-points): 15 s on 16 vCPUs (AMD EPYC).", "Together these used 15 vCPU-minutes."]}}